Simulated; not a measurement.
{"guest": "P", "face": "ε-TaN(10-11)", "about": "P in place of N, from the face inwards. That bears on whether it gathers at the face of a growing film of TaN, or is buried in it. The face was cut from the crystal with a = 5.21, c = 2.91 Å, with N outermost.", "method": "Plane-wave PAW DFT in VASP 6.6.1, with its usual datasets at 450 eV. rev-vdW-DF2 made the structures, from the proposals of the learned potential PET-MAD. RPBE, BEEF-vdW and r²SCAN+rVV10 are single points on those, with all lengths scaled to each one's own lattice. The face is an ideal one, in a small cell with no other defect, and energies are electronic unless they say otherwise. The slab is Ta45N45, 11.6 Å thick with its lowest 33 atoms held, in a cell of 0.84 nm² by 25.2 Å. Its k-mesh is 2×2 shifted for structures and 4×4 shifted for energies, which are extrapolated from a Gaussian smearing of 0.2 eV, and have a dipole correction. The slab's runs have no spin, and each state was tested for a magnet from one start in rev-vdW-DF2. Against rev-vdW-DF2's, lengths are +0.8% in RPBE, +0.4% in BEEF-vdW, -0.2% in r²SCAN+rVV10. The guest is counted from PH3 less 3/2 H2, in the gas, and the atom that it replaces from NH3 less 3/2 H2, in the gas, which needn't be in equilibrium with this compound.", "search": "One N atom was replaced in each of 4 of its planes. At each site, PET-MAD relaxed 32 starts up to 1.5 Å off the site, and DFT the lowest one or two that stayed within 2.4 Å of it and left the other atoms on theirs. Any structure in which whole planes of the film had slid was set aside, even if lower, since these values are for the unfaulted film. The guest may be lower between the atoms, on top of the face, or where a neighbour has filled the site, none of which is sought here, and nor is any barrier.", "known_errors": ["Our check against measurements, mostly quoted ones, had only lone atoms in pure metals, with no halogen and only two on a lattice site. It added the interstitials' zero-point energies. For the deepest H's energy against the enthalpy of solution in the bulk, in 14 cases (H), rev-vdW-DF2 was off by a mean 0.11 eV (24% of their mean size), and by 21% in the changes between them, which met our mark. The first figure is 42% in RPBE, 52% in BEEF-vdW and 23% in r²SCAN+rVV10. For the face's state against the deepest, beside the enthalpy of segregation, in 15 cases (C, S, Si and H), rev-vdW-DF2 was off by a mean 0.29 eV (23% of their mean size), and by 56% in the changes between them, which missed our mark. The first figure is 25% in RPBE, 25% in BEEF-vdW and 30% in r²SCAN+rVV10. Those on a lattice site were off by 0.70 eV (50%) and 0.75 eV (79%), against measurements that we had marked beforehand as weak.", "In random samples, the differences between a case's states and tops moved by a mean 0.01 eV (1% of their mean size) and at most 0.10 eV, in 174 cases, with two more k-points each way in rev-vdW-DF2. Lone atoms' formation energies then moved by a mean 0.01 eV (1% of their mean size) and at most 0.14 eV, in 171 cases. The Bader charges' grid wasn't tested.", "Our DFT code, a second code with its own datasets, differed on the energies between states and tops by a mean 0.02 eV (1% of their mean size) and at most 0.14 eV, in 122 cases, and in r²SCAN+rVV10 by a mean 0.02 eV (1% of their mean size) and at most 0.15 eV, in 122 cases. It didn't repeat the formation energies.", "On lattice sites, a larger slab moved those differences in rev-vdW-DF2 by a mean 0.11 eV (13% of their mean size) and at most 0.53 eV, in 18 cases, and the formation energies by a mean 0.09 eV (5% of their mean size) and at most 0.59 eV, in 20 cases.", "Between the atoms, a larger slab moved those differences in rev-vdW-DF2 by a mean 0.08 eV (4% of their mean size) and at most 0.37 eV, in 9 cases, and the formation energies by a mean 0.05 eV (4% of their mean size) and at most 0.20 eV, in 9 cases.", "With three times the starts, on the same potential, 1 of 119 states and 1 of 15 tops were new or over 0.05 eV lower."], "sites": [{"site_under_the_outermost_atoms_Å": 0.0, "the_guest_lies": "in the site", "formation_energy_eV": {"rev-vdW-DF2": -0.09, "RPBE": -0.14, "BEEF-vdW": -0.14, "r²SCAN+rVV10": -0.09, "range": "0.05 eV, 43% of their mean size", "signs": "agree"}, "energy_over_that_at_4.8_Å_eV": {"rev-vdW-DF2": -3.22, "RPBE": -2.97, "BEEF-vdW": -3.01, "r²SCAN+rVV10": -3.36, "range": "0.39 eV, 12% of their mean size", "signs": "agree"}, "in_rev-vdW-DF2": {"move_off_the_site_Å": 0.75, "height_over_the_clean_face's_outermost_atoms_Å": 0.75, "nearest_neighbours_Å": {"Ta": [2.42, 2.48, 2.58]}, "bader_charge_e": -1.05, "largest_move_of_a_film_atom_Å": 0.09, "it_and_its_neighbours_Å": "P 0.00 0.00 0.75; Ta -0.14 -2.03 -0.56; Ta 1.78 0.60 -0.87; Ta -1.58 0.52 -1.23"}}, {"site_under_the_outermost_atoms_Å": 0.8, "the_guest_lies": "in the site", "formation_energy_eV": {"rev-vdW-DF2": 0.13, "RPBE": 0.02, "BEEF-vdW": 0.04, "r²SCAN+rVV10": 0.13, "range": "0.11 eV, of values near zero", "signs": "too near zero to tell"}, "energy_over_that_at_4.8_Å_eV": {"rev-vdW-DF2": -3.0, "RPBE": -2.81, "BEEF-vdW": -2.82, "r²SCAN+rVV10": -3.14, "range": "0.33 eV, 11% of their mean size", "signs": "agree"}, "in_rev-vdW-DF2": {"move_off_the_site_Å": 0.67, "height_over_the_clean_face's_outermost_atoms_Å": -0.17, "nearest_neighbours_Å": {"Ta": [2.41, 2.42, 2.45, 2.73], "N": [2.77]}, "bader_charge_e": -1.13, "largest_move_of_a_film_atom_Å": 0.24, "it_and_its_neighbours_Å": "P 0.00 0.00 -0.17; Ta 1.76 1.60 -0.54; Ta -2.00 1.19 -0.83; Ta -0.81 -2.07 -1.20; Ta 0.66 0.08 -2.81; N 0.83 -2.64 0.04"}}, {"site_under_the_outermost_atoms_Å": 2.4, "the_guest_lies": "in the site", "formation_energy_eV": {"rev-vdW-DF2": 2.93, "RPBE": 2.68, "BEEF-vdW": 2.69, "r²SCAN+rVV10": 3.07, "range": "0.39 eV, 14% of their mean size", "signs": "agree"}, "energy_over_that_at_4.8_Å_eV": {"rev-vdW-DF2": -0.21, "RPBE": -0.14, "BEEF-vdW": -0.17, "r²SCAN+rVV10": -0.2, "range": "0.07 eV, 39% of their mean size", "signs": "agree"}, "in_rev-vdW-DF2": {"move_off_the_site_Å": 0.12, "height_over_the_clean_face's_outermost_atoms_Å": -2.3, "nearest_neighbours_Å": {"Ta": [2.26, 2.29, 2.34, 2.36, 2.37], "N": [2.75]}, "bader_charge_e": -1.07, "largest_move_of_a_film_atom_Å": 0.29, "it_and_its_neighbours_Å": "P 0.00 0.00 -2.30; Ta 1.84 0.65 -3.44; Ta 0.69 -0.91 -0.31; Ta -1.81 0.41 -3.73; Ta -0.27 -2.28 -2.84; Ta -0.89 1.80 -1.06; N 0.78 1.07 0.10"}}, {"site_under_the_outermost_atoms_Å": 4.8, "the_guest_lies": "in the site", "formation_energy_eV": {"rev-vdW-DF2": 3.13, "RPBE": 2.83, "BEEF-vdW": 2.87, "r²SCAN+rVV10": 3.27, "range": "0.44 eV, 15% of their mean size", "signs": "agree"}, "in_rev-vdW-DF2": {"move_off_the_site_Å": 0.11, "height_over_the_clean_face's_outermost_atoms_Å": -4.78, "nearest_neighbours_Å": {"Ta": [2.25, 2.34, 2.34, 2.35, 2.35]}, "bader_charge_e": -1.16, "largest_move_of_a_film_atom_Å": 0.29, "it_and_its_neighbours_Å": "P 0.00 0.00 -4.78; Ta 1.83 0.70 -5.89; Ta -0.92 1.79 -3.59; Ta -0.30 -2.26 -5.30; Ta -1.82 0.43 -6.19; Ta 0.61 -0.94 -2.71"}}], "run_times": ["rev-vdW-DF2 single points on a crystal at several volumes in VASP (6 atoms): 472 s on 16 vCPUs (AMD EPYC).", "RPBE single points on a crystal at several volumes in VASP (6 atoms): 100 s on 16 vCPUs (AMD EPYC).", "BEEF-vdW single points on a crystal at several volumes in VASP (6 atoms): 478 s on 16 vCPUs (AMD EPYC).", "r²SCAN+rVV10 single points on a crystal at several volumes in VASP (6 atoms): 345 s on 16 vCPUs (Intel Xeon).", "a search with the learned potential PET-MAD, 5 runs (90 atoms): 47 to 92 s each on 16 vCPUs (AMD EPYC, Intel Xeon).", "rev-vdW-DF2 relaxation of a slab in VASP, with the learned potential PET-MAD choosing the steps, 6 runs (90 atoms): 694 to 1,053 s each on 16 vCPUs (AMD EPYC, Intel Xeon).", "rev-vdW-DF2 single point on a slab in VASP, with Bader's charges by critic2, 5 runs (90 atoms): 776 to 1,577 s each on 16 vCPUs (AMD EPYC).", "RPBE, BEEF-vdW and r²SCAN+rVV10 single points on a slab in VASP, 5 runs (90 atoms): 3,515 to 5,944 s each on 16 vCPUs (AMD EPYC, Intel Xeon).", "rev-vdW-DF2 test for spin in VASP, 5 runs (90 atoms): 1,200 to 1,722 s each on 16 vCPUs (AMD EPYC, Intel Xeon).", "rev-vdW-DF2 relaxation of a molecule, and its single points in four functionals, in VASP, 3 runs (2 to 4 atoms): 132 to 197 s each on 16 vCPUs (AMD EPYC, Intel Xeon)."]}